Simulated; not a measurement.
{"formula": "K2PbI4", "space_group": "Cmmm", "property": "band gap", "method": {"name": "HSE06, without phonons or spin–orbit coupling, but for the values that name the coupling", "program": "dft", "known_error": "In our tests on ten halides of Tl or Pb, HSE06 without spin–orbit coupling missed the measured gap by 0.3 eV on average, either way."}, "notes": ["The change that spin–orbit coupling makes to the gap is from HSE06 made self-consistent with it.", "If this is a halide perovskite, its gap with the coupling is far too narrow: in our tests by 0.5 eV with germanium, and in static cubic cells by 1.1 to 2.1 with tin and 1.5 with lead.", "Coordinates of k are in the reciprocal axes of the conventional cell."], "values": {"band_gap_eV": 3.68, "gap_type": "indirect", "valence_top_at": "zone-boundary point k = (0, 0, 0.5)", "conduction_bottom_at": "zone-boundary point k = (0.5, 0.5, 0)", "least_direct_gap_eV": 3.89, "least_direct_gap_at": "zone-boundary point k = (0.5, 0.5, 0)", "band_gap_with_spin_orbit_eV": 3.01, "least_direct_gap_with_spin_orbit_eV": 3.19}, "structure": {"cell": {"a": 10.011, "b": 13.848, "c": 4.739}, "sites": [["K", "4e", 0.25, 0.25, 0], ["Pb", "2c", 0.5, 0, 0.5], ["I", "4g", 0.2752, 0, 0], ["I", "4j", 0, 0.2656, 0.5]], "relaxed_in": "r²SCAN+rVV10", "starting_structure": "a calculated one from the Alexandria database"}, "ground_state": {"method": "r²SCAN+rVV10", "program": "dft", "energy_above_hull_meV_per_atom": 18, "band_gap_eV": 3.28, "band_gap_with_spin_orbit_eV": 2.63, "magnetic_order": "none"}, "notes_on_the_results": {"notes": ["The remaining notes are on the crystal's structure and ground state.", "Another structure of this formula, one built by analogy with a form of Rb₂PbI₄, in space group Pbam, lies 16 meV per atom below the crystal."]}, "run_times": {"this_property": ["HSE06 single point with band energies, 2 runs (7 atoms): 8 s (12 k-points, bands at 3 k-points) and 14 s (16 k-points, bands at 1 k-point) on 16 vCPUs (Intel Xeon).", "HSE06+SOC single point with band energies (7 atoms, 12 k-points, bands at 3 k-points): 2.2 min on 16 vCPUs (Intel Xeon).", "Together these used 41 vCPU-minutes."]}}